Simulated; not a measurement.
{"material": "I-43d Y₂C₃(110) on Pm-3m ScPt(110)", "family": "joints between two conductors", "design": {"substrate": "ScPt", "film": "Y2C3", "fit": 1}, "method": "One abrupt interface between two stoichiometric slabs in vacuum, at 0 K, with the film strained to the substrate. Indices are on the axes of each space group's standard setting. Each crystal was relaxed beforehand in r²SCAN+rVV10 in VASP. The learned potential PET-MAD ranked its faces and endings, and with D3 chose the arrangement, and but for magnetic metals and some other magnets set the film's thinning and inner displacements and each slab's far face, which DFT holds as they are. r²SCAN+rVV10 in our DFT code (PAW, 480 eV, dipole correction) relaxed up to 6 Å on each side of the interface, and the same atoms of each slab alone, for up to three pairs of endings. The values are those of the pair with the highest work of separation less the cost of its two cuts, which is the potential's less what the bare slabs gain in DFT.", "check_against_measurements": {"summary": "The works were compared with published values for 30 pairs. The 6 pairs of solid elements, whose values rest on estimated surface energies, were 0.27 J/m² off (root mean square), but the 24 of a metal on a carbide, nitride or boride, mostly measured as liquid drops and then raised by 28% (the median by which the solid metals' calculated surface energies exceed their liquids' measured surface tensions), were 1.3 J/m² too high on average, and their differences hardly beat predicting none (1.15 against 1.26 J/m²). The work functions of 41 faces, nearly all of elements, were 0.31 eV off, and 0.11 eV too low on average. Works between other compounds, and the distance, are unchecked. About a fifth of the library was added after this comparison: most of its magnets, ordered alloys and semimetals, every crystal of over 24 atoms, and those with Pr, Nd or a noble gas.", "properties": {"work of separation": {"bar": "missed, with an error in a change of 1.18 J/m², against a bar of 0.45 and 1.44 for predicting no change", "least_change_taken_as_resolved": "1.45 J/m²"}, "contact potential": {"bar": "missed, with an error in a change of 0.41 eV, against a bar of 0.30 and 0.82 for predicting no change", "least_change_taken_as_resolved": "0.45 eV"}}}, "warnings": ["Nothing tests how far the two crystals would react in time, or whether this interface could be grown. Other faces, endings or oxygen contents can give very different values."], "substrate": {"formula": "ScPt", "space_group": "Pm-3m", "lattice_lengths_A": [3.282, 3.282, 3.282], "face": "(110)", "cells_in_the_ending": 1, "outer_planes_before_relaxing": "ScPt, ScPt at 2.3 Å", "on_the_relaxed_bare_face": "each element's outermost atom lies at a depth of 0.0 Å for Sc and 0.3 Å for Pt", "bare_work_function_eV": 3.7}, "film": {"formula": "Y2C3", "space_group": "I-43d", "lattice_lengths_A": [8.221, 8.221, 8.221], "face": "(110)", "cells_in_the_ending": 1, "outer_planes_before_relaxing": "C, Y at 0.3 Å, C₃ at 1.1 Å, C at 1.5 Å", "on_the_relaxed_bare_face": "each element's outermost atom lies at a depth of 0.0 Å for C and 0.1 Å for Y", "note": "The lattice lengths are the unstrained crystal's, and the bare levels the strained film's.", "bare_work_function_eV": 2.76}, "fit": "2 cells of Y₂C₃(110) on 6 of ScPt(110), with [001] along [1-12], in 91.4 Å² and 140 atoms; the film is strained by −2.2% and −2.2% in the plane and +2.5% along its normal", "values": {"work_of_separation_J_per_m2": 1.83, "shortest_distance_across_A": 2.15, "contact_potential_eV": -0.94}, "standard_errors": {"work_of_separation_J_per_m2": 0.03, "contact_potential_eV": 0.15, "shortest_distance_across_A": 0.14}, "definitions": {"work_of_separation_J_per_m2": "The energy to part the interface into two relaxed slabs, with the film still strained.", "shortest_distance_across_A": "The shortest distance between an atom of the substrate and one of the film.", "contact_potential_eV": "The film's work function less the substrate's, on the bare faces that join.", "standard_errors": "Rough allowances for tied endings, a field in a slab, charge in r²SCAN's bands or a semimetal's gap on the k-mesh. They aren't statistical, and leave out the method's own error."}, "search": ["the learned potential PET-MAD, with D3's dispersion, relaxed 48 placings of 3 pairs of endings, and has a work of separation of 1.95 J/m² for this one", "ScPt ends, before relaxing and in one cell of its face, in ScPt, ScPt at 2.3 Å", "Y₂C₃ ends, before relaxing and in one cell of its face, in C, Y at 0.3 Å, C₃ at 1.1 Å, C at 1.5 Å"], "other_endings": ["in the same DFT with Y₂C₃ ending in Y₂C, Y at 0.6 Å, C₃ at 1.4 Å, C at 1.7 Å, which ranks 0.01 J/m² behind: contact potential −0.64 eV and work of separation 1.77 J/m², with a bare work function of 3.06 eV for Y₂C₃ and C–Sc nearest across (its joined cell's furthest atom, of C, moved 1.25 Å; less sure, for a rearranged joined cell and a slab that may have changed form)", "in the same DFT with Y₂C₃ ending in YC, Y at 0.6 Å, C₃ at 1.4 Å, C at 1.7 Å (the cut goes through a plane of Y₂C₂, and leaves it partly filled, with YC), which ranks 0.13 J/m² behind: contact potential −1.04 eV and work of separation 1.75 J/m², with a bare work function of 2.65 eV for Y₂C₃ and C–Sc nearest across (its joined cell's furthest atom, of C, moved 1.68 Å; less sure, for a rearranged joined cell, a rearranged bare slab and a slab that may have changed form)", "another pair of endings ties with the first, in this ranking or in the potential's alone, so its values could have come first"], "bonding": "shortest distance across 2.15 Å (C–Pt, the film's atom first); contacts within 1.17 times their covalent radii and 0.7 Å of both atoms' shortest: C–Pt 3.3 per nm² at 2.15–2.26 Å, C–Sc 14.2 per nm² at 2.25–2.58 Å, Y–Pt 4.4 per nm² at 2.72–3.68 Å, Y–Sc 2.2 per nm² at 2.87–3.02 Å", "structure": {"cell_A": [[6.564, 4.642, 0.0], [-6.564, 9.283, 0.0], [0.0, 0.0, 35.84]], "symbols": "Sc Pt Sc Pt Sc Pt Sc Pt Sc Pt Sc Pt Sc Pt Sc Pt Sc Pt Sc Pt Sc Pt Sc Pt Sc Pt Sc Pt Sc Pt Sc Pt Sc Pt Sc Pt Sc Pt Sc Pt Sc Pt Sc Pt Sc Pt Sc Pt Sc Pt Sc Pt Sc Pt Sc Pt Sc Pt Sc Pt Y Y C Y C C C C Y C Y Y C Y C C C C Y C Y Y C Y C C C C Y C Y Y C Y C C C C Y C Y Y C Y C C C C Y C Y Y C Y C C C C Y C Y Y C Y C C C C Y C Y Y C Y C C C C Y C", "substrate_atoms": 60, "positions_from_the_learned_potential_A": [[3.29, 9.27, 6.93], [-1.64, 6.95, 7.19], [-3.28, 6.95, 9.28], [-1.64, 4.63, 9.23], [-3.28, 4.64, 11.56], [-1.64, 6.96, 11.56], [-3.28, 6.97, 13.79], [-1.79, 4.6, 13.83], [-3.24, 4.64, 16.45], [-1.76, 6.94, 15.97], [-3.28, 9.27, 6.93], [-1.64, 11.59, 7.19], [-3.28, 11.59, 9.28], [-1.64, 9.27, 9.23], [-3.28, 9.28, 11.56], [-1.64, 11.6, 11.56], [-3.19, 11.66, 13.95], [-1.72, 9.31, 13.84], [-3.3, 9.31, 16.51], [-1.38, 11.7, 16.2], [0.0, 13.92, 6.93], [1.64, 2.31, 7.19], [-0.0, 2.31, 9.28], [-4.93, 9.27, 9.23], [0.0, 0.0, 11.56], [1.64, 2.32, 11.56], [-0.04, 2.24, 13.83], [-4.88, 9.31, 13.88], [-6.36, 9.34, 16.73], [1.6, 2.34, 15.82], [0.0, 4.63, 6.93], [1.64, 6.95, 7.19], [-0.0, 6.95, 9.28], [1.64, 4.63, 9.23], [-0.0, 4.64, 11.56], [1.64, 6.96, 11.56], [-0.01, 7.02, 13.75], [1.69, 4.59, 13.72], [-0.01, 4.83, 15.81], [1.56, 7.15, 15.94], [0.0, 9.27, 6.93], [1.64, 11.59, 7.19], [-0.0, 11.59, 9.28], [1.64, 9.27, 9.23], [-0.0, 9.28, 11.56], [1.64, 11.6, 11.56], [-0.03, 11.7, 13.85], [1.72, 9.24, 13.86], [-0.11, 9.26, 15.99], [-4.87, 6.96, 15.8], [3.29, 4.63, 6.93], [4.92, 6.95, 7.19], [3.28, 6.95, 9.28], [4.92, 4.63, 9.23], [3.28, 4.64, 11.56], [-1.64, 2.32, 11.56], [3.28, 6.88, 13.93], [4.93, 4.66, 14.24], [3.28, 4.62, 16.73], [-1.62, 2.47, 16.06], [3.01, 8.82, 28.9], [3.1, 5.3, 28.91], [-1.91, 5.93, 28.54], [0.14, 0.32, 28.26], [-1.38, 4.92, 27.89], [1.64, 10.64, 28.09], [0.86, 2.64, 27.86], [2.67, 7.11, 27.38], [-1.48, 2.71, 26.63], [2.95, 6.13, 26.44], [4.14, 3.93, 26.01], [0.83, 11.92, 26.13], [6.24, 5.05, 26.02], [1.79, 8.43, 25.45], [5.77, 5.62, 24.86], [-2.23, 3.73, 24.52], [-1.2, 4.56, 24.67], [2.12, 10.76, 24.36], [3.45, 6.13, 23.81], [1.73, 11.4, 23.24], [-0.14, 13.34, 23.13], [-0.16, 2.88, 23.18], [1.74, 7.91, 22.9], [-3.08, 4.96, 22.51], [2.39, 7.31, 21.88], [5.33, 5.72, 21.67], [4.26, 4.94, 21.61], [-0.94, 4.52, 21.36], [1.88, 4.94, 20.9], [-0.36, 3.98, 20.29], [0.85, 1.37, 20.42], [4.15, 7.27, 20.03], [-3.59, 5.21, 19.96], [5.18, 3.77, 19.6], [-3.44, 4.88, 18.7], [-5.65, 8.61, 18.97], [1.45, 6.09, 18.8], [-0.72, 1.38, 18.64], [0.6, 3.42, 18.25], [4.88, 5.82, 17.76], [-3.55, 11.14, 28.9], [-3.47, 7.62, 28.91], [4.66, 3.61, 28.54], [0.14, 7.28, 28.26], [-1.38, 11.88, 27.89], [1.64, 3.68, 28.09], [0.86, 9.6, 27.86], [-3.89, 9.43, 27.38], [-1.48, 9.67, 26.63], [-3.61, 8.45, 26.44], [-2.43, 6.25, 26.01], [0.83, 4.96, 26.13], [-0.32, 7.37, 26.02], [1.79, 1.47, 25.45], [-0.79, 7.94, 24.86], [-2.23, 10.69, 24.52], [-1.2, 11.52, 24.67], [2.12, 3.8, 24.36], [-3.11, 8.46, 23.81], [1.73, 4.44, 23.24], [-0.13, 6.39, 23.06], [-0.11, 9.83, 23.13], [-4.85, 10.3, 23.0], [3.5, 2.6, 22.53], [-4.41, 9.51, 22.0], [-0.97, 7.85, 21.25], [-2.22, 7.51, 21.49], [-1.04, 11.29, 21.39], [-4.58, 7.39, 20.99], [-0.23, 10.85, 20.42], [1.03, 8.34, 20.17], [-2.32, 9.6, 19.86], [2.75, 2.71, 19.71], [-1.28, 6.18, 19.2], [3.01, 3.36, 18.6], [1.12, 5.79, 17.55], [-4.49, 8.95, 18.47], [-0.45, 8.6, 18.3], [0.89, 10.89, 18.32], [-1.57, 8.42, 17.63]], "relaxed_positions_A": [[3.29, 9.27, 6.93], [-1.64, 6.95, 7.19], [-3.28, 6.95, 9.28], [-1.64, 4.63, 9.23], [-3.28, 4.64, 11.56], [-1.64, 6.96, 11.56], [-3.22, 6.98, 13.86], [-1.72, 4.59, 13.78], [-3.24, 4.64, 16.46], [-1.74, 6.94, 16.12], [-3.28, 9.27, 6.93], [-1.64, 11.59, 7.19], [-3.28, 11.59, 9.28], [-1.64, 9.27, 9.23], [-3.28, 9.28, 11.56], [-1.64, 11.6, 11.56], [-3.19, 11.63, 13.97], [-1.65, 9.33, 13.74], [-3.35, 9.33, 16.58], [-1.41, 11.84, 16.18], [0.0, 13.92, 6.93], [1.64, 2.31, 7.19], [-0.0, 2.31, 9.28], [-4.93, 9.27, 9.23], [0.0, 0.0, 11.56], [1.64, 2.32, 11.56], [-0.02, 2.23, 13.86], [-4.82, 9.31, 13.86], [-6.35, 9.38, 16.83], [1.65, 2.35, 15.86], [0.0, 4.63, 6.93], [1.64, 6.95, 7.19], [-0.0, 6.95, 9.28], [1.64, 4.63, 9.23], [0.0, 4.64, 11.56], [1.64, 6.96, 11.56], [-0.01, 7.03, 13.78], [1.68, 4.6, 13.72], [-0.0, 4.84, 15.81], [1.47, 7.22, 16.0], [0.0, 9.27, 6.93], [1.64, 11.59, 7.19], [-0.0, 11.59, 9.28], [1.64, 9.27, 9.23], [0.0, 9.28, 11.56], [1.64, 11.6, 11.56], [-0.02, 11.76, 13.87], [1.69, 9.3, 13.85], [-0.18, 9.35, 15.97], [-4.87, 6.98, 15.83], [3.29, 4.63, 6.93], [4.92, 6.95, 7.19], [3.28, 6.95, 9.28], [4.92, 4.63, 9.23], [3.28, 4.64, 11.56], [-1.64, 2.32, 11.56], [3.24, 6.93, 13.98], [4.84, 4.69, 13.89], [3.27, 4.71, 16.75], [-1.58, 2.52, 16.06], [2.98, 8.83, 28.93], [3.07, 5.31, 28.93], [-1.94, 5.94, 28.57], [0.11, 0.33, 28.29], [-1.41, 4.93, 27.92], [1.61, 10.65, 28.11], [0.83, 2.65, 27.88], [2.64, 7.12, 27.4], [-1.51, 2.72, 26.65], [2.92, 6.14, 26.46], [4.11, 3.94, 26.04], [0.8, 11.94, 26.15], [6.21, 5.06, 26.04], [1.76, 8.44, 25.47], [5.74, 5.63, 24.89], [-2.26, 3.74, 24.54], [-1.23, 4.57, 24.69], [2.09, 10.77, 24.39], [3.42, 6.15, 23.83], [1.7, 11.41, 23.26], [-0.17, 13.35, 23.18], [-0.16, 2.9, 23.17], [1.72, 7.95, 22.88], [-3.08, 4.99, 22.57], [2.42, 7.32, 21.9], [5.32, 5.74, 21.64], [4.31, 4.9, 21.76], [-0.98, 4.51, 21.37], [1.87, 4.96, 20.9], [-0.32, 3.94, 20.36], [0.87, 1.39, 20.43], [4.17, 7.32, 20.04], [-3.65, 5.33, 19.93], [5.16, 3.8, 19.64], [-3.43, 4.89, 18.71], [-5.68, 8.6, 19.06], [1.38, 6.18, 18.82], [-0.69, 1.39, 18.66], [0.61, 3.45, 18.26], [4.87, 5.9, 17.8], [-3.58, 11.15, 28.93], [-3.5, 7.63, 28.93], [4.63, 3.62, 28.57], [0.11, 7.29, 28.29], [-1.41, 11.89, 27.92], [1.61, 3.69, 28.11], [0.83, 9.62, 27.88], [-3.92, 9.44, 27.4], [-1.51, 9.68, 26.65], [-3.64, 8.46, 26.46], [-2.46, 6.26, 26.04], [0.8, 4.97, 26.15], [-0.36, 7.38, 26.04], [1.76, 1.48, 25.47], [-0.82, 7.96, 24.89], [-2.26, 10.7, 24.54], [-1.23, 11.53, 24.69], [2.09, 3.81, 24.39], [-3.14, 8.47, 23.83], [1.7, 4.45, 23.26], [-0.13, 6.42, 23.1], [-0.14, 9.84, 23.15], [-4.86, 10.25, 22.9], [3.5, 2.65, 22.6], [-4.11, 9.68, 21.93], [-1.0, 7.83, 21.28], [-2.22, 7.43, 21.6], [-1.03, 11.34, 21.44], [-4.64, 7.37, 21.01], [-0.24, 10.84, 20.48], [1.02, 8.37, 20.24], [-2.37, 9.59, 20.04], [2.71, 2.83, 19.71], [-1.27, 6.2, 19.25], [3.02, 3.44, 18.6], [1.08, 5.81, 17.57], [-4.52, 8.97, 18.52], [-0.44, 8.66, 18.36], [0.88, 10.9, 18.33], [-1.57, 8.54, 17.7]], "largest_force_eV_per_A": 0.019}, "run_times": ["structure search with the learned potential PET-MAD and D3 (140 atoms): 453 s on 16 vCPUs (Intel Xeon).", "r²SCAN+rVV10 relaxation of a slab in our DFT code, 6 runs (60 to 140 atoms): 27 to 2,129 s each on 16 vCPUs (AMD EPYC, Intel Xeon).", "r²SCAN+rVV10 single point of a slab in our DFT code, 5 runs (60 to 140 atoms): 29 to 259 s each on 16 vCPUs (AMD EPYC, Intel Xeon).", "r²SCAN+rVV10 relaxation of a slab in our DFT code, 3 runs (80 to 140 atoms): 360 to 4,292 s each on 16 vCPUs (AMD EPYC, Intel Xeon).", "r²SCAN+rVV10 single point of a slab in our DFT code, 2 runs (80 to 140 atoms): 362 to 1,821 s each on 16 vCPUs (Intel Xeon)."]}